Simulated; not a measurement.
{"formula": "BaTa2O6", "space_group": "P-31m", "property": "lattice thermal conductivity", "of": {"temperature_K": 600}, "method": {"name": "the phonons' Boltzmann equation with three-phonon, four-phonon and isotope scattering, and wave-like tunnelling between branches, on forces from r²SCAN", "program": "The DFT code, phono3py 4.13 and FourPhonon 1.3, with our own scripts for the force constants", "known_error": "In our test of r²SCAN near 300 K on 7 crystals with such strongly damped phonons, it was typically a factor of 1.4 from the measured value, and mostly too low."}, "notes": ["The crystal is taken as perfectly ordered, and any mixing of its elements on one kind of site, as in a solid solution, would usually lower the conductivity, and greatly if their masses differ widely.", "The conductivity is a mean over directions, for the perfect lattice as it is at 0 K, whether or not that survives to this temperature.", "The force constants were fitted to the forces in 100 randomly displaced supercells, with Born charges found by perturbation theory with r²SCAN.", "The strongest bonds set the cubic forces' share, which says little of a loosely held atom.", "The carriers' medians are weighted by the heat that each mode carries, and that of the free path needn't be the product of the other two. These medians follow whichever modes still carry the heat, so more scattering can raise them.", "The carriers' speed along a direction is only its part that way, and the figures that name no direction are of the mean.", "Branches are counted from the lowest at each wavevector.", "The phonons' mesh has 1,089 wavevectors, and a listed mode's share of the heat is that of all its equivalent wavevectors together. The modes nearest Γ also stand for the longer waves that the mesh misses, so their shares, and those of the lowest frequencies, depend on the mesh. The four-phonon rates are sampled at random, so the lifetime and share of a mode that is scattered mostly that way can be far off.", "Tunnelling between branches is in the conductivity, and is left out of the shares of the heat and of the medians.", "The grains' walls are taken to scatter every phonon. The values by axis within one grain have the bulk crystal's tunnelling.", "Wavevectors q are in the reciprocal axes of the conventional cell.", "The values leave out spin–orbit coupling.", "The remaining notes are on the crystal's structure and ground state.", "In a wide-gap oxide of Ti, V, Nb, Ta, Mo or W, the gap in r²SCAN is typically 0 to 15% below the measured edge of absorption, by our tests."], "caution": "Some of these results are doubtful; see the notes after them.", "structure": {"cell": {"a": 5.351, "c": 5.679}, "sites": [["Ba", "1a", 0, 0, 0], ["Ta", "2d", "1/3", "2/3", 0.5], ["O", "6k", 0.3953, 0, 0.303]], "relaxed_in": "r²SCAN", "starting_structure": "a calculated one from the Alexandria database"}, "values": {"conductivity_W_per_m_K": 1.7, "conductivity_by_axis_W_per_m_K": {"a": 2.1, "b": 2.1, "c": 1.0}, "isotopically_pure_conductivity_W_per_m_K": 1.7, "conductivity_in_100_nm_grains_W_per_m_K": 1.6, "conductivity_by_axis_within_one_100_nm_grain_W_per_m_K": {"a": 1.9, "b": 1.9, "c": 0.91}, "frequency_below_which_heat_is_carried_in_100_nm_grains_cm-1": {"50%": 61, "90%": 248}, "percent_of_heat_by_the_lowest_three_branches_in_100_nm_grains": 53, "lattice_thermal_diffusivity_mm2_per_s": 0.7, "isochoric_heat_capacity_MJ_per_m3_K": 2.45, "heat_carriers": {"median_free_path_nm": 4.8, "median_speed_km_per_s": 2.2, "median_lifetime_ps": 2.5, "percent_of_heat_capacity_that_carries_half_the_heat": 3.1}, "heat_carriers_along_the_best_direction": {"median_speed_km_per_s": 1.8, "median_lifetime_ps": 2.3, "percent_of_heat_capacity_that_carries_half_the_heat": 2.0}, "heat_carriers_along_the_worst_direction": {"median_speed_km_per_s": 1.3, "median_lifetime_ps": 3.5, "percent_of_heat_capacity_that_carries_half_the_heat": 0.65}, "frequency_below_which_heat_is_carried_cm-1": {"50%": 60, "90%": 243}, "percent_of_heat_by_frequency_cm-1": {"0 to 50": 43, "50 to 100": 30, "100 to 150": 8, "150 to 200": 4, "200 to 250": 7, "250 to 300": 2, "300 to 350": 1, "350 to 400": 0, "400 to 450": 1, "450 to 500": 1, "over 500": 5}, "percent_of_heat_by_branch": {"1": 21, "2": 21, "3": 14, "4": 12, "5": 3, "6": 2, "7 to 27": 26}, "modes_that_carry_the_most_heat": [{"branch": 2, "at": "q = (1/11, 0, 1/9)", "equivalent_wavevectors": 12, "frequency_cm-1": 23, "speed_km_per_s": 2.4, "lifetime_ps": 18, "percent_of_heat": 4.1}, {"branch": 1, "at": "q = (1/11, 0, 1/9)", "equivalent_wavevectors": 12, "frequency_cm-1": 21, "speed_km_per_s": 2.8, "lifetime_ps": 11, "percent_of_heat": 3.2}, {"branch": 3, "at": "q = (1/11, 0, 0)", "equivalent_wavevectors": 6, "frequency_cm-1": 37, "speed_km_per_s": 5.6, "lifetime_ps": 4.1, "percent_of_heat": 2.8}, {"branch": 4, "at": "q = (1/11, 1/11, 0)", "equivalent_wavevectors": 6, "frequency_cm-1": 62, "speed_km_per_s": 4.9, "lifetime_ps": 5.0, "percent_of_heat": 2.1}, {"branch": 2, "at": "q = (1/11, 0, 0)", "equivalent_wavevectors": 6, "frequency_cm-1": 19, "speed_km_per_s": 2.8, "lifetime_ps": 11, "percent_of_heat": 2.0}, {"branch": 3, "at": "q = (0, 0, 1/9)", "equivalent_wavevectors": 2, "frequency_cm-1": 24, "speed_km_per_s": 3.6, "lifetime_ps": 17, "percent_of_heat": 1.8}, {"branch": 2, "at": "q = (2/11, −1/11, 1/9)", "equivalent_wavevectors": 6, "frequency_cm-1": 28, "speed_km_per_s": 2.3, "lifetime_ps": 18, "percent_of_heat": 1.5}, {"branch": 3, "at": "q = (1/11, 0, 1/9)", "equivalent_wavevectors": 12, "frequency_cm-1": 42, "speed_km_per_s": 4.0, "lifetime_ps": 2.1, "percent_of_heat": 1.3}], "heat_capacity_weighted_anharmonic_linewidth_percent_of_frequency": 6.7, "cubic_forces_at_classical_thermal_displacements_percent_of_harmonic": 20, "four_phonon_percent_of_heat_carrying_phonons_scattering": 25, "tunnelling_percent_of_conductivity": 25}, "ground_state": {"method": "r²SCAN", "program": "dft", "energy_above_hull_meV_per_atom": 17, "magnetic_order": "none"}, "notes_on_the_results": {"notes": ["The conductivity would be 32% higher without four-phonon scattering, and unchanged in the relaxation-time approximation.", "Our own correction for the longest sound waves, which phono3py's mesh samples poorly, gives 6% of the conductivity.", "Tunnelling isn't calculated again for the mean values without four-phonon scattering, with one isotope of each element and in grains, but is held at 0.44 W/(m K).", "By the fitted force constants, the lowest optical mode at Γ is 38 cm⁻¹, moving the atoms mostly along c, with 99% of its kinetic energy on Ta; and the lowest mode of the waves that double the cell, at L, is 23 cm⁻¹, moving the atoms mostly perpendicular to c, with 47% of its kinetic energy on Ba, 38% on Ta and 15% on O. Under 40 cm⁻¹ the fit can be off by tens of cm⁻¹, and can hide a weak instability. But a separate calculation by frozen waves gave 18 cm⁻¹ for the lowest optical mode at Γ. So at least one of the two calculations is off there, and the conductivity may be too.", "At 600 K its phonons are strongly damped. Heat then also shifts their frequencies, which is left out, and can change the value by a third or more.", "A separate calculation of its harmonic spectrum, by frozen waves, found no imaginary mode at its own wavevectors.", "The remaining notes are on the crystal's structure and ground state.", "The crystal lies 17 meV per atom above another structure of this formula, one built by analogy with a form of BaNb₂O₆, in space group Pbam."]}, "run_times": {"this_property": ["Drawing of randomly displaced supercells: 1 s on 4 vCPUs (AMD EPYC).", "r²SCAN single point, 94 runs: from 11 s (27 atoms, 12 k-points) to 36 s (45 atoms, 2×2×2 k-mesh) on 4 vCPUs (AMD EPYC), summing to 30 min.", "r²SCAN single point, 10 runs (45 atoms): from 7 s to 28 s (both of those: 9 k-points) on 16 vCPUs, summing to 1.9 min.", "r²SCAN DFPT permittivity and Born charges with their ground state (9 atoms, 81 k-points, further k-points of its own for the field's response): 15 s on 4 vCPUs (AMD EPYC).", "phono3py and FourPhonon, phonon Boltzmann transport with three-phonon scattering and randomly sampled four-phonon processes, after a fit of force constants to given forces (9 atoms, 1,089 three-phonon q-points): 5.0 min on 16 vCPUs (AMD EPYC).", "Together these used 3.8 vCPU-hours."]}}